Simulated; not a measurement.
{"formula": "Mg31NiO32", "space_group": "Pm-3m", "property": "phonon spectrum", "method": {"name": "harmonic phonons by finite displacements in r²SCAN+U", "program": "The DFT code for the forces and phonopy 4.13 for the interpolation, with our own scripts for the force constants and sums", "known_error": "In our tests of r²SCAN on magnetic insulators, mostly with a U, the highest optical frequency at Γ, without any longitudinal shift, was typically 1% from the measured one and at worst 35% (17 crystals), and the entropy, which lacks the spins' part, up to 22% too low (4)."}, "notes": ["The force constants are from frozen waves at 4 distinct wavevectors, on a superlattice that is at least 16 Å across.", "The LO–TO splitting is from Born charges and ε∞ found by perturbation theory with PBEsol+U, on the crystal as relaxed in PBEsol+U, with a U of 6.2 eV on Ni, so the longitudinal modes and the highest frequency are less sure than the rest.", "The optical frequencies at Γ are without the shift of the longitudinal modes.", "The sums over the modes are given whether or not the crystal survives to each temperature, and leave out anharmonicity, thermal expansion and the spins' part.", "But for a few atoms, the crystal's cell is nearly 32 copies of a smaller one.", "The smaller cell's bands and phonon branches are folded into this one's zone, so a gap may be direct, or a state or mode lie at Γ, only by that folding.", "An instability between the calculated wavevectors could be missed, as could a weak one to a uniform strain.", "The Debye temperature is that of a Debye spectrum with the same mean frequency, and can lie far from the usual one, which rests on the sound waves.", "The dispersion's lines are in the reciprocal axes of the conventional cell, and run from Γ up to the wave that doubles the primitive cell. A point with * is interpolated, which is least sure for the lowest branches, and can make a real mode imaginary. At ζ = 0 the longitudinal modes have their shift for that direction. Only the lowest and the highest modes are listed, and … stands for the rest.", "The remaining notes are on the crystal's structure and ground state.", "In our tests on oxides of divalent Mn or Ni, the gap in r²SCAN with a U was mostly too narrow, by up to 1.8 eV.", "r²SCAN+U can choose the wrong magnetic order, or give one to a crystal that really has none."], "caution": "The crystal's structure or ground state is in some doubt; see the notes after the results.", "values": {"has_imaginary_modes": false, "highest_frequency_cm-1": 700, "optical_frequencies_at_gamma_cm-1": [196, 196, 196, 218, 218, 218, 221, 221, 221, 222, 222, 222, 247, 247, 247, 267, 267, 267, 267, 267, 268, 268, 268, 269, 274, 274, 274, 278, 278, 278, 279, 279, 288, 288, 288, 294, 294, 294, 310, 310, 310, 321, 321, 321, 325, 325, 326, 326, 326, 327, 328, 328, 328, 328, 328, 329, 344, 344, 344, 347, 347, 350, 366, 366, 366, 367, 367, 367, 367, 367, 367, 368, 368, 375, 375, 375, 376, 376, 376, 377, 378, 378, 378, 378, 378, 380, 380, 380, 380, 380, 380, 382, 382, 382, 400, 400, 400, 409, 409, 409, 416, 416, 416, 416, 416, 417, 417, 417, 421, 423, 423, 423, 424, 424, 424, 424, 424, 424, 424, 424, 424, 426, 426, 426, 447, 447, 447, 450, 450, 450, 450, 450, 452, 453, 453, 453, 461, 461, 461, 462, 462, 462, 463, 463, 463, 463, 464, 464, 500, 500, 500, 505, 505, 505, 506, 506, 506, 506, 506, 506, 541, 541, 541, 552, 557, 557, 557, 579, 579, 579, 583, 589, 589, 589, 595, 595, 595, 596, 596, 596, 598, 598, 598, 626, 626, 626, 631, 631, 631], "highest_longitudinal_frequency_at_gamma_cm-1": 697, "frequencies_at_zone_boundary_cm-1": {"X": [121, 121, 124, 124, 170, 181, 208, 213, 213, 231, 231, 232, 233, 234, 237, 237, 254, 259, 259, 261, 261, 262, 264, 265, 265, 272, 273, 273, 273, 274, 274, 276, 276, 277, 277, 288, 288, 290, 290, 292, 292, 293, 300, 300, 301, 303, 304, 307, 307, 308, 316, 319, 320, 320, 321, 321, 327, 327, 347, 347, 357, 361, 361, 361, 363, 364, 364, 364, 364, 366, 366, 366, 367, 367, 372, 372, 372, 373, 373, 373, 373, 374, 392, 394, 394, 395, 397, 398, 398, 399, 400, 404, 404, 406, 406, 406, 408, 408, 408, 410, 410, 410, 410, 411, 411, 411, 411, 411, 412, 412, 412, 413, 414, 414, 416, 416, 420, 423, 423, 424, 426, 427, 428, 428, 433, 434, 434, 435, 435, 435, 435, 435, 443, 443, 443, 443, 449, 451, 453, 455, 465, 465, 467, 467, 477, 477, 478, 486, 486, 487, 488, 489, 490, 490, 491, 493, 493, 493, 494, 494, 528, 534, 534, 534, 534, 535, 536, 538, 540, 540, 544, 544, 567, 572, 592, 592, 598, 599, 600, 600, 601, 603, 625, 625, 630, 633, 633, 633, 633, 633, 688, 693], "M": [145, 145, 150, 152, 165, 178, 178, 181, 210, 210, 232, 243, 243, 245, 245, 246, 246, 251, 251, 254, 259, 259, 259, 259, 260, 260, 260, 262, 272, 276, 276, 292, 292, 292, 292, 294, 295, 295, 295, 296, 296, 296, 296, 296, 296, 296, 298, 299, 302, 307, 309, 309, 311, 311, 311, 312, 323, 323, 331, 331, 332, 332, 332, 333, 376, 376, 383, 386, 389, 389, 389, 390, 390, 392, 393, 393, 393, 393, 394, 395, 395, 396, 396, 397, 398, 398, 398, 398, 399, 400, 400, 401, 401, 402, 402, 402, 403, 404, 404, 404, 408, 408, 414, 414, 414, 414, 414, 414, 415, 415, 415, 416, 416, 418, 418, 419, 420, 420, 420, 421, 421, 421, 423, 424, 431, 431, 431, 433, 434, 435, 436, 436, 438, 440, 440, 441, 442, 442, 443, 444, 452, 456, 456, 457, 457, 457, 458, 458, 477, 477, 480, 488, 488, 488, 489, 490, 497, 497, 497, 498, 523, 529, 529, 530, 551, 551, 552, 552, 553, 553, 555, 557, 559, 559, 565, 566, 566, 566, 566, 567, 620, 631, 631, 633, 633, 634, 635, 636, 683, 683, 688, 689], "R": [169, 169, 169, 184, 184, 184, 185, 185, 185, 186, 186, 186, 186, 186, 188, 188, 241, 241, 241, 279, 279, 279, 282, 282, 282, 283, 283, 285, 285, 285, 285, 285, 285, 285, 285, 285, 285, 285, 285, 288, 310, 310, 310, 325, 325, 325, 329, 329, 331, 331, 331, 332, 332, 332, 332, 332, 333, 333, 333, 333, 333, 333, 333, 333, 333, 333, 333, 333, 334, 334, 334, 334, 389, 389, 389, 389, 389, 391, 391, 391, 391, 391, 391, 392, 392, 393, 393, 393, 410, 410, 410, 410, 413, 413, 413, 414, 414, 414, 415, 415, 415, 416, 416, 416, 416, 416, 417, 417, 417, 417, 417, 417, 418, 418, 418, 439, 440, 440, 440, 440, 440, 440, 440, 440, 441, 441, 441, 442, 442, 442, 442, 442, 443, 444, 444, 444, 445, 445, 445, 454, 454, 454, 454, 454, 454, 456, 456, 456, 456, 456, 456, 456, 456, 456, 456, 456, 456, 456, 456, 460, 553, 553, 553, 562, 562, 562, 564, 564, 565, 565, 565, 565, 565, 565, 565, 565, 565, 566, 566, 566, 566, 566, 566, 570, 676, 676, 676, 683, 684, 684, 684, 686]}, "dispersion_cm-1": {"(ζ, 0, 0)": {"ζ = 0": [0, 0, 0, 196, 196, 196, 218, 218, 218, 221, 221, 221, 222, 222, 222, 247, 247, 247, 267, 267, 267, 267, 267, 268, 268, 268, 269, 274, 274, 274, 278, 278, 278, 279, 279, 288, 288, 288, "…", 626, 626, 626, 631, 631, 631, 697], "ζ = 1/4*": [63, 63, 91, 173, 173, 198, 210, 210, 223, 223, 223, 230, 233, 240, 242, 242, 249, 250, 250, 257, 260, 260, "…", 630, 630, 633, 634, 666, 697], "ζ = 1/2": [121, 121, 124, 124, 170, 181, 208, 213, 213, 231, 231, 232, 233, 234, 237, 237, 254, 259, 259, 261, 261, "…", 633, 633, 633, 633, 688, 693]}, "(ζ, ζ, 0)": {"ζ = 0": [0, 0, 0, 196, 196, 196, 218, 218, 218, 221, 221, 221, 222, 222, 222, 247, 247, 247, 267, 267, 267, 267, 267, 268, 268, 268, 269, 274, 274, 274, 278, 278, 278, 279, 279, 288, 288, 288, "…", 626, 626, 626, 631, 631, 631, 697], "ζ = 1/4*": [75, 90, 135, 172, 178, 181, 189, 202, 216, 220, 224, 226, 238, 240, 244, "…", 635, 648, 666, 669, 699], "ζ = 1/2": [145, 145, 150, 152, 165, 178, 178, 181, 210, 210, 232, 243, 243, 245, 245, 246, 246, 251, 251, 254, "…", 635, 636, 683, 683, 688, 689]}, "(ζ, ζ, ζ)": {"ζ = 0": [0, 0, 0, 196, 196, 196, 218, 218, 218, 221, 221, 221, 222, 222, 222, 247, 247, 247, 267, 267, 267, 267, 267, 268, 268, 268, 269, 274, 274, 274, 278, 278, 278, 279, 279, 288, 288, 288, "…", 626, 626, 626, 631, 631, 631, 697], "ζ = 1/4*": [97, 97, 166, 180, 180, 182, 188, 190, 190, 212, 212, 222, 229, 234, 234, 251, 251, 252, 252, 254, 258, 264, 264, "…", 649, 649, 649, 668, 668, 671, 700], "ζ = 1/2": [169, 169, 169, 184, 184, 184, 185, 185, 185, 186, 186, 186, 186, 186, 188, 188, 241, 241, 241, 279, 279, 279, 282, 282, 282, 283, 283, 285, 285, 285, 285, 285, 285, 285, 285, 285, 285, 285, 285, 288, "…", 570, 676, 676, 676, 683, 684, 684, 684, 686]}}, "density_of_states": {"bin_width_cm-1": 40, "percent_of_modes": [0, 0, 1, 1, 2, 4, 8, 13, 6, 13, 21, 10, 5, 6, 5, 3, 2, 1]}, "mean_frequency_cm-1": 400, "mean_frequency_by_element_cm-1": {"Mg": 353, "Ni": 230, "O": 450}, "debye_temperature_of_the_mean_frequency_K": 767, "widest_gap_cm-1": 0, "zero_point_energy_meV_per_atom": 74.3, "vibrational_free_energy_meV_per_atom": {"50 K": 74, "100 K": 74, "200 K": 70, "298 K": 59, "600 K": -8, "1000 K": -152}, "vibrational_entropy_J_per_K_mol_atoms": {"50 K": 0.1, "100 K": 1.3, "200 K": 7.1, "298 K": 13.5, "600 K": 28.2, "1000 K": 40.3}, "isochoric_heat_capacity_J_per_K_mol_atoms": {"50 K": 0.5, "100 K": 4.0, "200 K": 13.3, "298 K": 18.3, "600 K": 23.0, "1000 K": 24.2}, "isochoric_specific_heat_at_298_K_J_per_g_K": 0.886, "mean_on_site_force_constant_N_per_m": {"Mg": 194, "Ni": 206, "O": 202}, "rms_displacement_along_one_axis_at_298_K_Å": {"Mg": 0.062, "Ni": 0.058, "O": 0.062}, "rms_displacement_along_one_axis_at_0_K_Å": {"Mg": 0.047, "Ni": 0.037, "O": 0.05}}, "structure": {"cell": {"a": 8.407}, "sites": [["Mg", "1a", 0, 0, 0], ["Mg", "3c", 0, 0.5, 0.5], ["Mg", "3d", 0.5, 0, 0], ["Mg", "12i", 0, 0.2501, 0.2501], ["Mg", "12j", 0.5, 0.2505, 0.2505], ["Ni", "1b", 0.5, 0.5, 0.5], ["O", "6e", 0.25, 0, 0], ["O", "6f", 0.2488, 0.5, 0.5], ["O", "8g", 0.2502, 0.2502, 0.2502], ["O", "12h", 0.2502, 0.5, 0]], "relaxed_in": "r²SCAN+U (U = 2.4 eV on Ni)", "starting_structure": "a guess, made by putting other elements into another crystal's structure, and relaxing or resizing it with learned potentials"}, "ground_state": {"method": "r²SCAN+U", "program": "dft", "energy_above_hull_meV_per_atom": 1, "magnetic_order": "ferromagnetic", "kind_of_order_is_decided_in_this_method": false}, "notes_on_the_results": {"notes": ["The zone's boundary is listed only where a wave doubles the cell. The softest mode there has 53% of its kinetic energy on Mg, 33% on O and 13% on Ni, and moves the atoms mostly across the wavevector. Ni moves furthest.", "The spectrum has no gap wider than 6 cm⁻¹.", "The forces are those of its calculated ferromagnetic order at 0 K.", "The remaining notes are on the crystal's structure and ground state.", "The magnetic order is undecided, since the lowest states are too close to rank with confidence. The spins lie 8.4 Å or more apart and hardly couple, so they would be paramagnetic at all but the lowest temperatures."]}, "run_times": {"this_property": ["r²SCAN+U single point (64 atoms, 16 k-points, spin-polarised): 82 s on 4 vCPUs (AMD EPYC).", "r²SCAN+U single point, 53 runs (spin-polarised): from 41 s (64 atoms, 16 k-points) to 2.3 min (128 atoms, 8 k-points) on 16 vCPUs (AMD EPYC), summing to 71 min.", "PBEsol+U single point (64 atoms, 3×3×3 k-mesh, spin-polarised): 28 s on 4 vCPUs (AMD EPYC).", "PBEsol+U single point (64 atoms, 5×5×5 k-mesh, spin-polarised): 22 s on 16 vCPUs (AMD EPYC).", "PBEsol+U relaxation (64 atoms, 3×3×3 k-mesh, spin-polarised, 5 steps): 20 s on 16 vCPUs (AMD EPYC).", "PBEsol+U single point with band energies, 2 runs (64 atoms, 5×5×5 k-mesh, spin-polarised): 38 s (bands at 26 k-points) and 41 s (bands at 21 k-points) on 16 vCPUs (AMD EPYC).", "PBEsol+U DFPT permittivity and Born charges with their ground state (64 atoms, 3×3×3 k-mesh, 4×4×4 k-mesh for the field's response in a reduced basis, spin-polarised): 6.4 min on 16 vCPUs (AMD EPYC).", "phonopy, phonon spectrum and thermal properties from given force constants (64 atoms): 8 s on 4 vCPUs (AMD EPYC).", "phonopy, phonon density of states from given force constants (64 atoms): 4 s on 4 vCPUs (AMD EPYC).", "phonopy, phonon dispersion from given force constants (64 atoms): 3 s on 4 vCPUs (AMD EPYC).", "Together these used 21 vCPU-hours."]}}